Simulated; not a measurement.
{"formula": "C12H32N2O20P4Sn6", "space_group": "P-1", "property": "Mössbauer parameters", "of": {"nucleus": "119Sn"}, "method": {"name": "r²SCAN+rVV10", "program": "dft", "known_error": "In our tests its isomer shifts missed 27 measured ones by 0.12 mm/s on average, and its splittings were typically a quarter off, and too large for tin(II)."}, "notes": ["The parameters are for atoms at rest. Velocities are for the γ ray of 23.87 keV. The splitting has the sign of eQVzz, for the excited level's tabulated quadrupole moment Q of −132 mb (Stone, IAEA, INDC(NDS)-0833, 2021). A site's number counts its element's sites in the structure's order.", "The isomer shift is against CaSnO₃ or SnO₂, from the density at the nucleus by a straight line that is fitted to the measured shifts of 27 sites. How well it ranks similar crystals hasn't been tested.", "Spin–orbit coupling is left out, which can move the gradients at and beside Sn. In our tests it moved some heavy elements' by next to nothing, and Bi's in Bi₂Se₃ by over half.", "The remaining notes are on the crystal's structure and ground state.", "The gap in r²SCAN+rVV10 is typically 20 to 30% too narrow, by our tests."], "values": {"sites": {"Sn1": {"isomer_shift_mm_per_s": 3.08, "quadrupole_splitting_mm_per_s": 2.63, "Vzz_1e21_V_per_m2": -31.5, "asymmetry": 0.17, "Vzz_axis": "at 28° to its shortest bond (to O)"}, "Sn2": {"isomer_shift_mm_per_s": 3.06, "quadrupole_splitting_mm_per_s": 2.71, "Vzz_1e21_V_per_m2": -32.6, "asymmetry": 0.13, "Vzz_axis": "at 32° to its shortest bond (to O)"}, "Sn3": {"isomer_shift_mm_per_s": 3.11, "quadrupole_splitting_mm_per_s": 2.53, "Vzz_1e21_V_per_m2": -30.5, "asymmetry": 0.09, "Vzz_axis": "at 31° to its shortest bond (to O)"}}, "mean_isomer_shift_mm_per_s": 3.08}, "structure": {"cell": {"a": 6.712, "b": 10.74, "c": 11.439, "alpha": 88.31, "beta": 80.25, "gamma": 73.39}, "sites": [["N", "2i", 0.0546, 0.2101, 0.3268], ["H", "2i", 0.0291, 0.268, 0.2528], ["H", "2i", 0.051, 0.3772, 0.5725], ["H", "2i", 0.099, 0.8072, 0.5016], ["H", "2i", 0.1738, 0.0107, 0.3555], ["H", "2i", 0.1993, 0.4267, 0.3126], ["H", "2i", 0.2131, 0.0586, 0.2062], ["H", "2i", 0.2206, 0.5422, 0.6206], ["H", "2i", 0.268, 0.76, 0.6087], ["H", "2i", 0.2647, 0.1709, 0.447], ["H", "2i", 0.3053, 0.5785, 0.4725], ["H", "2i", 0.3572, 0.3777, 0.4233], ["H", "2i", 0.3799, 0.1904, 0.2981], ["H", "2i", 0.379, 0.9089, 0.4932], ["H", "2i", 0.4213, 0.0946, 0.5986], ["H", "2i", 0.4239, 0.817, 0.2886], ["H", "2i", 0.4319, 0.2524, 0.8259], ["Sn", "2i", 0.091, 0.695, 0.1762], ["Sn", "2i", 0.3361, 0.5814, 0.8785], ["Sn", "2i", 0.3287, 0.8956, 0.9786], ["C", "2i", 0.0205, 0.427, 0.4892], ["C", "2i", 0.0989, 0.072, 0.2882], ["C", "2i", 0.1327, 0.7445, 0.5772], ["C", "2i", 0.1716, 0.6026, 0.5455], ["C", "2i", 0.2137, 0.3711, 0.3942], ["C", "2i", 0.2453, 0.229, 0.3677], ["P", "2i", 0.1284, 0.9799, 0.7361], ["P", "2i", 0.2047, 0.3415, 0.0388], ["O", "2i", 0.0011, 0.6269, 0.8698], ["O", "2i", 0.0344, 0.0974, 0.8215], ["O", "2i", 0.1727, 0.3104, 0.9143], ["O", "2i", 0.2369, 0.0103, 0.6168], ["O", "2i", 0.2509, 0.7227, 0.0112], ["O", "2i", 0.2653, 0.8681, 0.8006], ["O", "2i", 0.2914, 0.4622, 0.0298], ["O", "2i", 0.3621, 0.2277, 0.0884], ["O", "2i", 0.4203, 0.7887, 0.208], ["O", "2i", 0.4695, 0.8602, 0.4232]], "relaxed_in": "r²SCAN+rVV10", "starting_structure": "a measured one from the Crystallography Open Database"}, "ground_state": {"method": "r²SCAN+rVV10", "program": "dft", "energy_above_hull_meV_per_atom": 78, "magnetic_order": "none"}, "notes_on_the_results": {"notes": ["By Löwdin's projections, Sn1's valence shell holds 1.70 s and 1.37 p electrons, of which the p orbital along the axis of Vzz holds 0.68 electrons, and the two across it 0.34 each on average; Sn2's valence shell holds 1.70 s and 1.39 p electrons, of which the p orbital along the axis of Vzz holds 0.70 electrons, and the two across it 0.34 each on average; Sn3's valence shell holds 1.70 s and 1.37 p electrons, of which the p orbital along the axis of Vzz holds 0.67 electrons, and the two across it 0.35 each on average. These counts move charge from anions to cations, so they compare only between sites with like neighbours, and to about 0.03 electron. In our tests such counts followed large changes of a gradient, but not always those of about 10%. In a few test crystals an s electron was worth about +3.6 mm/s of shift, and a p electron −0.4."]}, "run_times": {"this_property": ["r²SCAN+rVV10 single point with electric field gradients (76 atoms, 60 k-points): 47 s on 16 vCPUs (AMD EPYC).", "r²SCAN+rVV10 single point (76 atoms, 60 k-points): 69 s on 16 vCPUs (AMD EPYC).", "Together these used 31 vCPU-minutes."]}}